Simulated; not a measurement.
{"formula": "CsCeCdSe3", "space_group": "Cmcm", "property": "lattice thermal conductivity", "of": {"temperature_K": 600}, "method": {"name": "the phonons' Boltzmann equation with three-phonon, four-phonon and isotope scattering but none by spins, and wave-like tunnelling between branches, on forces from r²SCAN+rVV10", "program": "The DFT code, phono3py 4.13 and FourPhonon 1.3, with our own scripts for the force constants", "known_error": "In our tests near 300 K, some in PBEsol, crystals that were too anharmonic for this method or had imaginary modes came out at 0.3 to 4 times the measured value."}, "notes": ["An element's sites are numbered in the order in which the structure lists them.", "Wavevectors q are in the reciprocal axes of the conventional cell. After ≡ comes the shortest equivalent one.", "The remaining notes are on the crystal's structure and ground state.", "r²SCAN leaves the 4f electron of trivalent Ce at the Fermi level, which can make an insulator a metal. A partly filled 4f shell has several states in r²SCAN, and a calculation can end in one that is up to 0.1 eV per atom above the lowest.", "r²SCAN+rVV10 can choose the wrong magnetic order, or give one to a crystal that really has none."], "caution": "Some of these results are doubtful; see the notes after them.", "values": {"conductivity_W_per_m_K": null}, "structure": {"cell": {"a": 4.396, "b": 15.705, "c": 11.422}, "sites": [["Cs", "4c", 0, 0.2573, 0.25], ["Ce", "4a", 0, 0, 0], ["Cd", "4c", 0, 0.5404, 0.25], ["Se", "4c", 0, 0.9396, 0.25], ["Se", "8f", 0, 0.3761, 0.5527]], "relaxed_in": "r²SCAN+rVV10", "starting_structure": "a measured one from the Crystallography Open Database"}, "ground_state": {"method": "r²SCAN+rVV10", "program": "dft", "energy_above_hull_meV_per_atom": 0, "magnetic_order": "antiferromagnetic"}, "notes_on_the_results": {"notes": ["The conductivity isn't settled, since in displacements as large as thermal motion's at 600 K the cubic forces are 30.8% of the harmonic ones, and we trust force constants of the lattice at rest only up to 30%. Its phonons' widths are on average 5.1% of their frequencies. The fitted force constants give no imaginary phonon.", "The solution itself came to 0.56 W/(m K), as a mean over directions. That and the figures below may be far off, and count as no values. In our tests, crystals that were too anharmonic mostly came out at 0.4 to 0.9 times their measured conductivities, but CuI at 4 times. The force constants were fitted to the forces in 58 randomly displaced supercells, with Born charges found by perturbation theory with PBEsol+U, on the crystal as relaxed in that, with a U of 4 eV on Ce.", "By direction, the solution came to 0.83 W/(m K) along a, 0.28 along b and 0.56 along c.", "The forces are those of the antiferromagnetic state that was calculated, at 0 K. Its spins then have less symmetry than the crystal, so the fit averages the force constants over their domains, and misses the harmonic forces by 0.5%. Heat that the spins carry is left out, and so is their scattering of phonons. That scattering would lower the lattice's part, above all where the spins are disordered. In our test at 300 K, MnF₂, MnO and MnTe, and NiO and Fe₂O₃ with a U, came out at 0.7 to 1.4 times their measured conductivities, but Cr₂O₃ at 3.4 times.", "The heat capacity is 1.25 MJ/(m³ K). In displacements as large as classical thermal motion's, the cubic forces are 31% of the harmonic ones. The strongest bonds set that figure, which says little of a loosely held atom. Over all the modes, most of which carry little heat, the phonons' widths are on average 5.1% of their frequencies, and would be 3.3% without four-phonon scattering. Four-phonon collisions make 26% of the scattering of those that carry the heat.", "Half of the heat is carried by phonons below 39 cm⁻¹, and nine tenths below 118, in a spectrum that reaches 209. Half is carried by free paths of over 4.8 nm, in modes that hold 2.8% of the heat capacity. Half is carried by phonons that are faster than 1.3 km/s, and half by those that live longer than 3.9 ps. These medians follow whichever modes still carry the heat, so more scattering can raise them. Those figures are of the mean over directions. In the worst one, half of the heat is carried by modes that hold 0.38% of the heat capacity, and the carriers' velocities have a median component that way of 0.87 km/s, and their lifetimes a median of 5.7 ps. In the best, those are 1.9%, 1.2 km/s and 3.7 ps.", "By frequency, in steps of 20 cm⁻¹ from zero, the shares of the heat are 27, 25, 22, 8, 7, 2, 2 and 2%, with 5% above 160. By branch, counted from the lowest at each wavevector, the first 6 carry 13, 16, 21, 7, 6 and 4%, and the other 30 together 34%.", "These are the 8 modes with the largest shares of the heat on this mesh of 750 wavevectors, each with its number of equivalent wavevectors, its frequency, speed and lifetime, and their joint share: branch 3 at q = (1/15, 0, 0), ×2, 17 cm⁻¹, 3.2 km/s, 34 ps, 4.1%; branch 2 at q = (1/15, 0, 0), ×2, 10 cm⁻¹, 2.0 km/s, 46 ps, 2.1%; branch 3 at q = (0, 1/5, 0), ×2, 10 cm⁻¹, 2.4 km/s, 36 ps, 1.8%; branch 2 at q = (0, 0, 1/5), ×2, 12 cm⁻¹, 2.0 km/s, 31 ps, 1.7%; branch 1 at q = (1/15, 1/5, 0), ×4, 10 cm⁻¹, 1.5 km/s, 32 ps, 1.4%; branch 2 at q = (1/15, 1/5, 0), ×4, 11 cm⁻¹, 1.9 km/s, 20 ps, 1.3%; branch 3 at q = (1/15, 1/5, 0), ×4, 20 cm⁻¹, 3.0 km/s, 7.2 ps, 1.3%; branch 2 at q = (1/15, 0, 1/5), ×4, 16 cm⁻¹, 2.0 km/s, 14 ps, 1.1%. The modes nearest Γ also stand for the longer waves that the mesh misses, so their shares, and those of the lowest frequencies, depend on the mesh. The four-phonon rates are sampled at random, so the lifetime and share of a mode that is scattered mostly that way can be far off.", "It would be 37% higher without four-phonon scattering, 1% higher with one isotope of each element, and 1% lower by relaxation times, which treat every collision as resisting the flow. Tunnelling between modes gives 19% of it, or 0.11 W/(m K), which is left out of the shares of the heat above. Our own correction for the longest sound waves, which phono3py's mesh samples poorly, gives 7% of the conductivity. In grains of 100 nm, whose walls scatter every phonon, it is 0.50 W/(m K), or 89% as much. That includes 0.11 W/(m K) of tunnelling, which was calculated again with the walls' scattering added to the modes' widths. Of the heat in those grains, tunnelling aside, half is carried below 43 cm⁻¹ and nine tenths below 131, and the lowest three branches carry 44%. With tunnelling, the conductivity within such a grain is 0.74 W/(m K) along a, 0.25 along b and 0.52 along c. Tunnelling isn't calculated again for the mean values without four-phonon scattering and with one isotope of each element, but is held at 0.11 W/(m K).", "By the fitted force constants, the lowest optical mode at Γ is 33 cm⁻¹, with 39% of its kinetic energy on Cs, 29% on Se (21% on Se2) and 28% on Ce; and the lowest mode of the waves that double the cell, at the zone-boundary point q = (1, 0, 0) ≡ (0, 1, 0), is 18 cm⁻¹, moving the atoms mostly along c, with 43% of its kinetic energy on Se (29% on Se2 and 14% on Se1), 27% on Ce, 20% on Cd and 11% on Cs. Under 40 cm⁻¹ the fit can be off by tens of cm⁻¹, and can hide a weak instability. A mode can be low because its atoms are heavy, so these shares needn't show which atom is held most loosely.", "At 600 K its phonons are strongly damped. Heat then also shifts their frequencies, which is left out, and can change the value by a third or more.", "Its harmonic spectrum, by frozen waves, isn't settled, since shifts of the atoms by about 0.003 Å changed the energy or the moments by more than harmonic forces allow. So its stability isn't known, and the same may have spoilt the numbers here.", "The remaining notes are on the crystal's structure and ground state.", "Beside the open 4f shell of trivalent Ce, the gap in r²SCAN+rVV10 usually opens at the 4f levels, and one of this size was typically a third of HSE06's in our tests."]}, "run_times": {"this_property": ["Drawing of randomly displaced supercells: 2 s on 4 vCPUs (AMD EPYC).", "r²SCAN+rVV10 single point, 62 runs (spin-polarised): from 87 s (96 atoms, 2 k-points) to 10 min (120 atoms, 2×2×2 k-mesh) on 16 vCPUs (AMD EPYC), summing to 4.3 h.", "PBEsol+U single point, 4 runs (24 atoms, spin-polarised): from 32 s (8 k-points, light settings) to 1.7 min (12 k-points) on 4 vCPUs (AMD EPYC), summing to 3.6 min.", "PBEsol+U single point (24 atoms, 60 k-points, spin-polarised): 92 s on 16 vCPUs (AMD EPYC).", "PBEsol+U search for the lowest filling of the orbitals, 2 runs (24 atoms, 4 k-points, spin-polarised, light settings): 47 to 64 s each on 4 vCPUs (AMD EPYC).", "PBEsol+U relaxation (24 atoms, 12 k-points, spin-polarised, 7 steps): 2.4 min on 16 vCPUs (AMD EPYC).", "PBEsol+U single point with band energies, 2 runs (24 atoms, 60 k-points, spin-polarised): 35 s (bands at 5 k-points) and 2.3 min (bands at 62 k-points) on 16 vCPUs (AMD EPYC).", "PBEsol+U DFPT permittivity and Born charges with their ground state (24 atoms, 20 k-points, 72-point k-mesh for the field's response in a reduced basis, spin-polarised): 12 min on 32 vCPUs (AMD EPYC).", "phono3py and FourPhonon, phonon Boltzmann transport with three-phonon scattering and randomly sampled four-phonon processes, after a fit of force constants to given forces (12 atoms, 750 three-phonon q-points): 3.9 min on 16 vCPUs (AMD EPYC).", "Together these used 78 vCPU-hours."]}}